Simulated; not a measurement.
{"formula": "Pb5Zr3Ti2O15", "space_group": "Cmm2", "property": "Seebeck coefficient against doping and temperature", "of": {"carriers": "holes"}, "method": {"name": "Boltzmann equation at a constant relaxation time, on HSE06's bands with spin–orbit coupling, as our own script fitted them to its levels and r²SCAN's", "program": "The DFT code and BoltzTraP2 26.3.1", "known_error": "In our only tests with gaps over 1 eV in r²SCAN, on three oxides and TiCoSb, whose gaps reach 2.2 eV, it fell short of all 14 measured coefficients, typically by a third."}, "notes": ["BoltzTraP2 interpolated the bands from 318 k-points that symmetry leaves distinct, and misses further points near the edges by about 7 meV.", "Each mass is that of one parabolic band with as many holes and the same conductivity or Seebeck coefficient.", "The values without an axis are for grains of all orientations side by side.", "While one sign of carrier conducts, the coefficient depends on how the relaxation time changes with energy, and not on its length. The second set of values has scattering in proportion to the density of states, which in doped crystals missed measurements by more, nearly always falling short, and sometimes had the wrong sign.", "The highest power factor is sought among the dopings of 10¹⁷ to 10²¹ per cm³ that give the coefficient the carriers' own sign, and leave the Fermi level within 0.5 eV of the gap.", "Doping only moves the Fermi level in the static crystal's bands, which is crude at 10²¹ per cm³. Phonon drag and polarons are left out, and whether the crystal can be so doped or so heated isn't calculated.", "The remaining notes are on the crystal's structure and ground state.", "The gap in r²SCAN is typically 20 to 30% too narrow, by our tests."], "caution": "Some of these results are doubtful; see the notes after them.", "structure": {"cell": {"a": 5.692, "b": 28.484, "c": 4.302}, "sites": [["Pb", "2a", 0, 0, 0], ["Pb", "4e", 0, 0.2032, 0.0131], ["Pb", "4e", 0, 0.3966, 0.0047], ["Zr", "2b", 0, 0.5, 0.5668], ["Zr", "4e", 0, 0.1037, 0.5698], ["Ti", "4e", 0, 0.2977, 0.5634], ["O", "2b", 0, 0.5, 0.1096], ["O", "4c", 0.25, 0.25, 0.6586], ["O", "4e", 0, 0.1043, 0.1116], ["O", "4e", 0, 0.2967, 0.1571], ["O", "8f", 0.2369, 0.3457, 0.6532], ["O", "8f", 0.2477, 0.0516, 0.6505]], "relaxed_in": "r²SCAN", "starting_structure": "a calculated one from the Alexandria database"}, "values": {"seebeck_coefficient_microvolt_per_K": null}, "ground_state": {"method": "r²SCAN", "program": "dft", "energy_above_hull_meV_per_atom": 31, "magnetic_order": "none"}, "notes_on_the_results": {"notes": ["The fit to HSE06's levels misses by more than our check allows. So the figures are only a guide, and aren't counted as this crystal's values.", "The bands are r²SCAN's, corrected by a fit to HSE06's own levels at 60 k-points. Near the edges the fit misses a point that is left out of it by about 79 meV, on average.", "The bands have a gap of 3.05 eV, against a gap of 2.53 eV in r²SCAN with spin–orbit coupling.", "Within 0.3 eV of their top, the valence bands have maxima at the zone-boundary point k = (0.5, 0.5, 0) (2 valleys). Here k is in the reciprocal axes of the conventional cell. Near the conduction band's bottom the fit misses one of HSE06's own levels by 165 meV. Valleys with a barrier of under 15 meV between them count as one."]}, "run_times": {"this_property": ["r²SCAN+SOC single point with band energies, 11 runs (25 atoms, 30 k-points): from 26 s (bands at 6 k-points) to 1.8 min (bands at 38 k-points) on 16 vCPUs, summing to 15 min.", "Gaussian-process model of a hybrid's correction to the bands, 5 runs: 2 to 6 s each on 4 vCPUs (AMD EPYC), summing to 19 s.", "HSE06+SOC single point with band energies, 8 runs (25 atoms, 12 k-points, light settings): from 77 s to 5.1 min (both of those: bands at 6 k-points) on 32 vCPUs, summing to 22 min.", "BoltzTraP2, band interpolation and Boltzmann transport (25 atoms, 26 bands, 318 irreducible k-points): 17 s on 4 vCPUs (AMD EPYC).", "BoltzTraP2, band interpolation and search for valleys (25 atoms, 26 bands, 318 irreducible k-points): 11 s on 4 vCPUs (AMD EPYC).", "Together these used 16 vCPU-hours."]}}